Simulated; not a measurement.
{"formula": "ReSbO2F8", "space_group": "P2_1/c", "property": "band gap", "method": {"name": "HSE06, without phonons or spin–orbit coupling, but for the values that name the coupling", "program": "dft"}, "notes": ["The change that spin–orbit coupling makes to the gap is from HSE06 made self-consistent with it.", "HSE06's band edges weren't searched for again with the coupling, so its gap with that may really be narrower.", "Coordinates of k are in the reciprocal axes of the conventional cell."], "caution": "The crystal's structure or ground state is in some doubt; see the notes after the results.", "values": {"band_gap_eV": 5.63, "gap_type": "indirect, but nearly direct", "valence_top_at": "Γ", "conduction_bottom_at": "zone-boundary point k = (0.5, 0, −0.5)", "least_direct_gap_eV": 5.64, "least_direct_gap_at": "Γ", "band_gap_with_spin_orbit_eV": 5.44, "gap_type_with_spin_orbit": "indirect", "least_direct_gap_with_spin_orbit_eV": 5.49}, "structure": {"cell": {"a": 5.381, "b": 9.828, "c": 12.242, "beta": 98.64}, "sites": [["Re", "4e", 0.3441, 0.2387, 0.2227], ["Sb", "2a", 0, 0, 0], ["Sb", "2c", 0, 0, 0.5], ["O", "4e", 0.4121, 0.1731, 0.8395], ["O", "4e", 0.4979, 0.0926, 0.2503], ["F", "4e", 0.0237, 0.1852, 0.2352], ["F", "4e", 0.0803, 0.5804, 0.6396], ["F", "4e", 0.1101, 0.0949, 0.6413], ["F", "4e", 0.1912, 0.6516, 0.0509], ["F", "4e", 0.2013, 0.1603, 0.0552], ["F", "4e", 0.2711, 0.0729, 0.4407], ["F", "4e", 0.2829, 0.5786, 0.4551], ["F", "4e", 0.4472, 0.6784, 0.861]], "relaxed_in": "r²SCAN+rVV10", "starting_structure": "a measured one from the Crystallography Open Database"}, "ground_state": {"method": "r²SCAN+rVV10", "program": "dft", "energy_above_hull_meV_per_atom": 0, "band_gap_eV": 4.39, "band_gap_with_spin_orbit_eV": 4.2, "magnetic_order": "none"}, "notes_on_the_results": {"notes": ["The remaining notes are on the crystal's structure and ground state.", "Its volume ends 5% smaller than in the measured structure from which it began. The calculation leaves out thermal and zero-point expansion.", "The ground state's band edges weren't searched for again with spin–orbit coupling, so its gap with that may be too wide."], "on_the_method": {"known_error": "In our tests on 35 oxides of early transition metals to which it gave over 4 eV, HSE06's gap was always wider than the measured one, mostly an edge of absorption, by 1.0 eV on average."}}, "run_times": {"this_property": ["HSE06 single point with band energies (48 atoms, 12 k-points, bands at 7 k-points): 37 s on 32 vCPUs (AMD EPYC).", "HSE06 single point with band energies (48 atoms, 6 k-points, bands at 3 k-points): 35 s on 16 vCPUs (AMD EPYC).", "HSE06+SOC single point with band energies (48 atoms, 6 k-points, bands at 3 k-points): 3.0 min on 32 vCPUs (AMD EPYC).", "Together these used 2.1 vCPU-hours."]}}